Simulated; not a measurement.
{"formula": "ZrSi", "space_group": "Pnma", "property": "relaxed structure and ground state", "method": {"name": "rev-vdW-DF2", "program": "VASP 6.6.1", "in_general": "The crystal is relaxed with density functional theory in VASP, a plane-wave PAW code, using rev-vdW-DF2, a nonlocal van der Waals functional, with spin. DFT starts from a learned potential's guess (PET-MAD or PET-OMat) where that lies near the starting structure, and from the starting structure too where the guess goes far. A few collinear magnetic orders are tried wherever a moment survives, and the relaxation keeps the starting symmetry unless such an order lowers it. All this is at 0 K, for perfectly ordered crystals, without zero-point energy, spin–orbit coupling or a Hubbard U. VASP gives the energies, forces and stresses, and our own optimiser moves the atoms and the cell, with the stress corrected for the finite cutoff."}, "values": {"volume_Å3_per_atom": 17.6, "density_g_per_cm3": 5.63, "formation_energy_eV_per_atom": -0.947, "band_gap_eV": 0.0, "magnetic_order": "none"}, "structure": {"cell": {"a": 7, "b": 3.789, "c": 5.309}, "sites": [["Zr", "4c", 0.1758, 0.25, 0.1254], ["Si", "4c", 0.0433, 0.25, 0.6392]], "relaxed_in": "rev-vdW-DF2", "starting_structure": "a calculated one from the Materials Project", "before_relaxation": {"space_group": "Pnma", "cell": {"a": 7.007, "b": 3.793, "c": 5.317}, "sites": [["Zr", "4c", 0.1752, 0.25, 0.1246], ["Si", "4c", 0.0427, 0.25, 0.6369]]}}, "notes_on_the_results": {"notes": ["Relaxed ZrSi: space group Pnma, 8 atoms in the primitive cell, 17.60 Å³ per atom, 5.63 g/cm³", "Neighbours: Zr has 7 Si at 2.73 to 2.93 Å and 6 Zr (2 at 3.38 and 4 at 3.42 Å). Si has 2 Si at 2.48 Å (100° apart) and 7 Zr at 2.73 to 2.93 Å.", "Formation energy: −0.947 eV per atom, from hcp Zr (space group P6_3/mmc) and Si (space group Fd-3m).", "Magnetism: no moments. No lower state came from starting with parallel spins.", "Band gap (rev-vdW-DF2): none, as the valence and conduction bands overlap, by at least 0.60 eV. The density of states at the Fermi level, averaged over about 0.1 eV, is 0.24 per eV per atom."]}, "run_times": {"this_calculation": ["VASP, rev-vdW-DF2 single point, 4 runs (8 atoms): from 33 s (168 k-points, light settings) to 67 s (168 k-points, spin-polarised, light settings) on 16 vCPUs, summing to 3.4 min.", "The learned potential PET-OMat, finite-difference Hessian to precondition DFT's relaxation, 2 runs (8 atoms): 8 to 10 s each on 4 vCPUs (AMD EPYC).", "VASP, rev-vdW-DF2 relaxation, 2 runs (8 atoms): 2.3 min (144 k-points, 4 steps) and 2.7 min (320 k-points, 3 steps) on 16 vCPUs (AMD EPYC).", "VASP, rev-vdW-DF2 single point with band energies (8 atoms, 320 k-points, bands at 709 k-points): 5.0 min on 16 vCPUs (AMD EPYC).", "Together these used 3.6 vCPU-hours."]}}